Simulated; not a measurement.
{"formula": "Cu(O2)(SeO3)", "space_group": "P2_1/c", "property": "orbital make-up of the electronic states", "method": {"name": "r²SCAN, with Löwdin's projections of the states", "program": "our DFT code", "known_error": "In our tests on 61 crystals, our DFT code and VASP agreed within 0.05 eV on a centre and 1 point on a share nine times in ten, but another choice of orbitals often changes a share by 10 to 60% of itself, and typically moves a centre by 0.1 eV, or by 0.3 for an early metal's d and 0.7 for a metal's p."}, "notes": ["Our DFT code projects the states on free atoms' orbitals, made orthogonal by Löwdin's method, and our own script averages over energy, so counts and shares are approximate.", "A shell's centre is the mean energy of the middle 80% of its filled states, over all its element's atoms, and its marks are the means around their 10% and 90% points. Its count includes its share of the bonds, so a formally empty shell has one too.", "What a shell has below the lowest energy that is counted, as in the 2s bands of N, O and F, is left out, so its count can be short.", "Energies are from the valence-band top, and states are counted down to −12 eV. A shell may have gaps between its marks, so its centre is a mean and needn't be a level. Weight in a distant band can pull a mark far out, and the centre too.", "The shares of the highest filled and the lowest empty state are means over any states that are degenerate with them. Those within 0.3 eV can differ, since a flatter band nearby can outweigh that state.", "The rest of the states lies in shells that aren't named, such as most elements' outer s, or in no orbital, as between the atoms. Most metals' empty p shells aren't projected on, so their neighbours' counts and shares take in part of that weight.", "These states are calculated without spin–orbit coupling, which would split Se 4p.", "The remaining notes are on the crystal's structure and ground state.", "r²SCAN can choose the wrong magnetic order, or give one to a crystal that really has none."], "caution": "The crystal's structure or ground state is in some doubt; see the notes after the results.", "values": {"filled_shells": {"Cu 3d": {"electrons_per_atom": 9.2, "centre_eV": -1.86, "lower_mark_eV": -4.2, "upper_mark_eV": -0.5}, "Se 4p": {"electrons_per_atom": 2.1, "centre_eV": -4.94, "lower_mark_eV": -6.8, "upper_mark_eV": -1.2}, "O 2p": {"electrons_per_atom": 4.5, "centre_eV": -3.88, "lower_mark_eV": -8.0, "upper_mark_eV": -0.7}}, "shares_within_0.3_eV_of_the_valence_band_top_percent": {"O 2p": 59, "Cu 3d": 32, "Se 4p": 3, "the rest": 5}, "shares_within_0.3_eV_of_the_conduction_band_bottom_percent": {"Cu 3d": 60, "O 2p": 32, "Se 4p": 2, "the rest": 6}, "shares_of_the_highest_filled_state_percent": {"O 2p": 61, "Cu 3d": 29, "Se 4p": 4, "the rest": 6}, "shares_of_the_lowest_empty_state_percent": {"Cu 3d": 63, "O 2p": 27, "Se 4p": 3, "the rest": 7}}, "structure": {"cell": {"a": 5.324, "b": 10.476, "c": 6.878, "beta": 108.53}, "sites": [["Cu", "4e", 0.0504, 0.1192, -0.1142], ["Se", "4e", 0.3661, 0.6562, 0.378], ["O", "4e", 0.1488, 0.7224, 0.8533], ["O", "4e", 0.2216, 0.5464, 0.5108], ["O", "4e", 0.2816, 0.0486, 0.563], ["O", "4e", 0.1626, 0.0555, 0.3825], ["O", "4e", 0.379, 0.2048, -0.0835]], "relaxed_in": "r²SCAN", "starting_structure": "a calculated one from the Alexandria database"}, "ground_state": {"method": "r²SCAN", "program": "our DFT code", "energy_above_hull_meV_per_atom": 81, "magnetic_order": "antiferromagnetic"}, "notes_on_the_results": {"notes": ["The remaining notes are on the crystal's structure and ground state.", "The crystal's relaxation moved far from the starting structure.", "Without a U, the gap in r²SCAN of a compound with moments on an open d shell can be several times too narrow."]}, "run_times": {"this_property": ["Our DFT code, r²SCAN single point with density of states (56 atoms, 36 k-points, 324-point k-mesh for the density of states, spin-polarised): 6.7 min on 16 vCPUs (Intel Xeon)."]}}